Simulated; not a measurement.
{"title": "The residual resistivity of Zr3Al (L12) with vacancies on sites of Zr, 5.8 for each 100 of all its sites, which is 8% of its Zr sites", "composition, at.%": {"Zr": 73.5, "Al": 26.5}, "the perfect crystal": "Zr3Al (L12), Pm-3m (221)", "series": ["The residual resistivity of Zr3Al (L12) with vacancies on sites of Zr", "The residual resistivity of Zr3Al (L12) with defects, about 6 for each 100 of all the crystal's sites", "The residual resistivity of aluminides with vacancies on sites of the other element, about 6 for each 100 of all the crystal's sites"], "method": "The Kubo–Greenwood formula, summed by our own script on the levels and velocities of plane-wave PAW DFT in VASP 6.6.1, in r²SCAN, PBEsol and LDA, all on structures that PBEsol relaxed at 400 eV on 2×2×2 k-points. Each method has one self-consistent run on each cell, on 8 other inequivalent k-points, at 400 eV, with a Gaussian smearing of 0.1 eV and the PBE PAW datasets Al and Zr_sv. The runs have no spin, and no moments were tried. A periodic cell conducts perfectly by itself, so each one's conductivity, as a mean over directions, was summed with an added scattering rate η of 0.1 to 0.5 eV (a Lorentzian's half width), and fitted to 1/(ρ + aη) + cη. The result is the cells' mean ρ, and the extrapolation is our own. The atoms are at rest, so it leaves out phonons, as well as grain boundaries, surfaces, spin–orbit coupling and localisation beyond the cell.", "structures found by": "Three supercells of different shapes each had 156 Zr and 52 Al sites. In each, 12 random Zr atoms were taken out. Each cell was shaken and relaxed on the learned potential PET-MAD, and PBEsol then relaxed its atoms and its cell. The disorder is frozen in, and wasn't annealed. We didn't calculate whether the crystal would hold so much, or would hold it in this form, so a real film may instead have other defects, clusters or a second phase.", "our tests": "We compared about 680 of our results with about 3 defects for each 100 sites, in PBEsol, with the dilute limit by another method and program, which they needn't match exactly. In hosts with ample carriers, about 530 defects with no spin gave a median of 0.99 times that limit, with four fifths between 0.78 and 1.22 times, and all between 0.3 and 2.5. Another 70 weak scatterers, whose limit is under 5 µΩ·cm, gave 0.8 to 2.3 times, and 34 that were run with spin 0.2 to 1.9. In semimetals and other hosts with few carriers, 46 gave 0.1 to 3.3 times. That leaves out the cases that we call unresolved and ten whose guests lay in another place, and no larger amount was compared. The functionals share these errors, so their spread is no bound on them.", "lab check": "This method narrowly passed its lab check on crystals. r²SCAN (or PBEsol, for three with moments) was off by a factor of 1.32 on average, where our limit for passing is 1.35, against the measured residual resistivities of 21 crystals with 2 to 26% of vacancies or solutes. It gave 0.6 to 1.3 times the measured value, but 3.5 times for one nitride whose perfect crystal is unstable. It put in the right order all ten pairs that differ only in amount, and whose measured values differ by over 20%. None had interstitials or exchanged atoms, and none was of NiAl, TiN, Ru, Mo, Rh or Ir.", "results": {"r²SCAN": {"the residual resistivity, in µΩ·cm": 124, "the same from each cell alone, µΩ·cm": [116, 128, 128], "the same from η of 0.2 to 0.6 eV, µΩ·cm": 127, "the same for the perfect crystal, which should give zero, µΩ·cm": 9.3, "states at the Fermi level, per eV and atom": 0.77, "the perfect crystal's states there": 0.66}, "PBEsol": {"the residual resistivity, in µΩ·cm": 119, "the same from each cell alone, µΩ·cm": [113, 123, 120], "the same from η of 0.2 to 0.6 eV, µΩ·cm": 122, "the same for the perfect crystal, which should give zero, µΩ·cm": 10.5, "states at the Fermi level, per eV and atom": 0.81, "the perfect crystal's states there": 0.67}, "LDA": {"the residual resistivity, in µΩ·cm": 117, "the same from each cell alone, µΩ·cm": [112, 121, 118], "the same from η of 0.2 to 0.6 eV, µΩ·cm": 120, "the same for the perfect crystal, which should give zero, µΩ·cm": 10.4, "states at the Fermi level, per eV and atom": 0.81, "the perfect crystal's states there": 0.66}}, "the methods' range, as % of their mean": 6, "the resistivity over the number of defects for each 100 of all the sites, µΩ·cm": {"r²SCAN": 21, "PBEsol": 21, "LDA": 20}, "the relaxed cells, in PBEsol": {"density, g/cm³": 5.9, "the perfect crystal's density, g/cm³": 6.15, "swelling over the perfect crystal with as many sites, % by volume (unsure by 0.5 points or more)": -3.0, "the largest principal strain of any cell against the perfect crystal, at equal volumes, % (unsure by up to 2 points)": 1.1, "rms move of the atoms from their sites, Å": 0.14, "shortest and typical distance from an atom of the first element to the nearest of the second, Å": {"Al–Al": [4.0, 4.16], "Al–Zr": [2.8, 2.97], "Zr–Zr": [2.9, 2.97]}}, "the first cell": {"vectors, Å": [[-0.008, -12.954, -8.53], [-0.005, -8.647, 12.81], [-17.085, -0.01, 0.0]], "atoms, Å": [["Al", -12.75, -17.26, 0.04], ["Al", -12.91, -17.33, 4.31], ["Al", -12.92, -12.91, -4.3], ["Al", -12.79, -12.94, -0.01], ["Al", -12.88, -12.86, 4.34], ["Al", -12.87, -12.95, 8.53], ["Al", -12.83, -8.66, -4.37], ["Al", -12.78, -8.64, 0.01], ["Al", -12.72, -8.61, 4.3], ["Al", -12.78, -8.62, 8.6], ["Al", -12.86, -4.38, -0.02], ["Al", -12.79, -4.41, 4.31], ["Al", -12.9, -0.05, 0.04], ["Al", -8.57, -17.13, 0.17], ["Al", -8.56, -17.36, 4.28], ["Al", -8.49, -12.94, -4.34], ["Al", -8.61, -12.96, -0.03], ["Al", -8.58, -12.81, 4.39], ["Al", -8.6, -13.05, 8.49], ["Al", -8.55, -8.65, -4.4], ["Al", -8.53, -8.69, -0.02], ["Al", -8.49, -8.72, 4.3], ["Al", -8.56, -8.64, 8.63], ["Al", -8.52, -4.33, -0.03], ["Al", -8.49, -4.3, 4.24], ["Al", -8.51, -0.1, 0.01], ["Al", -4.37, -17.2, 0.1], ["Al", -4.23, -17.28, 4.24], ["Al", -4.24, -12.92, -4.29], ["Al", -4.28, -12.94, 0.01], ["Al", -4.19, -12.85, 4.4], ["Al", -4.18, -13.05, 8.51], ["Al", -4.23, -8.65, -4.36], ["Al", -4.29, -8.67, -0.02], ["Al", -4.34, -8.66, 4.36], ["Al", -4.26, -8.6, 8.59], ["Al", -4.23, -4.37, -0.12], ["Al", -4.33, -4.4, 4.35], ["Al", -4.21, -8.7, 12.73], ["Al", -17.09, -17.26, 0.02], ["Al", -0.02, -17.22, 4.24], ["Al", -0.06, -13.0, -4.26], ["Al", -17.07, -12.92, -0.01], ["Al", -17.06, -12.87, 4.31], ["Al", -17.05, -13.0, 8.55], ["Al", -0.09, -8.75, -4.4], ["Al", -0.02, -8.62, 0.0], ["Al", -0.07, -8.61, 4.29], ["Al", -0.02, -8.58, 8.56], ["Al", -0.01, -4.43, 0.02], ["Al", -0.05, -4.38, 4.3], ["Al", -0.05, -0.08, 0.01], ["Zr", -12.82, -15.09, 2.25], ["Zr", -10.65, -15.08, 0.06], ["Zr", -10.66, -17.13, 2.3], ["Zr", -12.85, -15.12, 6.36], ["Zr", -10.71, -17.23, 6.28], ["Zr", -12.87, -10.73, -2.19], ["Zr", -10.68, -10.78, -4.35], ["Zr", -10.73, -12.95, -2.28], ["Zr", -12.79, -10.77, 2.17], ["Zr", -10.69, -10.81, -0.02], ["Zr", -10.68, -13.04, 2.3], ["Zr", -12.89, -10.7, 6.47], ["Zr", -10.68, -10.72, 4.38], ["Zr", -10.74, -12.98, 6.38], ["Zr", -12.87, -10.83, 10.67], ["Zr", -10.71, -10.8, 8.52], ["Zr", -10.74, -4.4, -2.18], ["Zr", -13.08, -6.59, -2.26], ["Zr", -10.72, -15.18, 8.5], ["Zr", -10.67, -8.63, -2.18], ["Zr", -12.75, -6.51, 2.17], ["Zr", -10.7, -6.51, -0.05], ["Zr", -10.59, -8.66, 2.14], ["Zr", -12.78, -6.51, 6.44], ["Zr", -10.54, -6.52, 4.36], ["Zr", -10.52, -8.58, 6.48], ["Zr", -12.83, -19.44, 2.19], ["Zr", -10.59, -6.41, 8.58], ["Zr", -10.68, -8.68, 10.72], ["Zr", -12.86, -2.21, 2.2], ["Zr", -10.71, -2.22, -0.02], ["Zr", -10.68, -4.3, 2.2], ["Zr", -12.7, -15.12, -2.22], ["Zr", -10.56, -4.36, 6.4], ["Zr", -12.91, -10.8, -6.4], ["Zr", -10.73, -19.54, 4.34], ["Zr", -10.73, -13.08, -6.32], ["Zr", -8.28, -14.9, 2.41], ["Zr", -6.48, -15.01, 0.05], ["Zr", -6.45, -17.22, 2.25], ["Zr", -8.62, -15.11, 6.25], ["Zr", -6.41, -17.17, 6.25], ["Zr", -8.55, -10.82, -2.19], ["Zr", -6.37, -10.77, -4.38], ["Zr", -6.41, -12.95, -2.21], ["Zr", -8.52, -10.91, 2.14], ["Zr", -6.43, -10.9, 0.05], ["Zr", -8.4, -10.85, 6.57], ["Zr", -6.39, -10.83, 4.28], ["Zr", -6.41, -13.07, 6.43], ["Zr", -8.51, -10.88, 10.64], ["Zr", -6.38, -4.27, -2.28], ["Zr", -8.51, -6.5, -2.18], ["Zr", -6.43, -15.19, 8.47], ["Zr", -6.41, -8.72, -2.18], ["Zr", -8.53, -6.47, 2.08], ["Zr", -6.4, -6.49, -0.07], ["Zr", -6.42, -8.65, 2.15], ["Zr", -6.49, -6.52, 4.38], ["Zr", -6.49, -8.63, 6.53], ["Zr", -8.58, -19.48, 2.24], ["Zr", -6.55, -6.39, 8.58], ["Zr", -6.39, -8.74, 10.61], ["Zr", -8.55, -2.19, 2.15], ["Zr", -6.31, -2.23, 0.01], ["Zr", -6.33, -4.34, 2.13], ["Zr", -8.61, -15.05, -2.24], ["Zr", -6.28, -15.14, -4.33], ["Zr", -6.54, -17.23, -2.06], ["Zr", -8.51, -10.86, -6.46], ["Zr", -6.38, -19.54, 4.24], ["Zr", -6.31, -13.06, -6.45], ["Zr", -4.59, -14.91, 2.35], ["Zr", -2.21, -15.06, 0.09], ["Zr", -2.18, -17.17, 2.17], ["Zr", -4.23, -15.11, 6.34], ["Zr", -2.11, -15.03, 4.27], ["Zr", -2.1, -17.32, 6.31], ["Zr", -4.26, -10.79, -2.16], ["Zr", -2.11, -10.85, -4.38], ["Zr", -2.14, -12.94, -2.15], ["Zr", -4.32, -10.86, 2.16], ["Zr", -2.14, -10.79, 0.0], ["Zr", -2.12, -12.92, 2.17], ["Zr", -4.38, -10.82, 6.56], ["Zr", -2.14, -10.74, 4.34], ["Zr", -2.06, -12.89, 6.47], ["Zr", -4.27, -10.86, 10.52], ["Zr", -1.99, -10.8, 8.62], ["Zr", -2.02, -4.42, -2.18], ["Zr", -4.29, -6.54, -2.21], ["Zr", -2.06, -6.54, -4.28], ["Zr", -2.11, -8.63, -2.18], ["Zr", -4.29, -6.53, 2.13], ["Zr", -2.1, -6.52, -0.08], ["Zr", -2.21, -8.66, 2.14], ["Zr", -4.36, -6.48, 6.51], ["Zr", -2.2, -6.5, 4.33], ["Zr", -2.21, -8.65, 6.48], ["Zr", -4.26, -19.41, 2.14], ["Zr", -2.14, -6.43, 8.56], ["Zr", -2.1, -8.7, 10.7], ["Zr", -2.08, -2.24, -0.08], ["Zr", -2.26, -4.3, 2.12], ["Zr", -4.3, -15.1, -2.09], ["Zr", -2.25, -15.15, -4.31], ["Zr", -2.19, -17.28, -2.07], ["Zr", -4.27, -10.78, -6.49], ["Zr", -2.04, -19.49, 4.31], ["Zr", -2.15, -13.05, -6.45], ["Zr", -17.04, -15.06, 2.11], ["Zr", -14.9, -15.09, 0.0], ["Zr", -14.95, -17.29, 2.15], ["Zr", -17.05, -15.12, 6.43], ["Zr", -15.0, -15.08, 4.28], ["Zr", -15.04, -17.24, 6.43], ["Zr", -17.07, -10.75, -2.14], ["Zr", -15.08, -10.75, -4.29], ["Zr", -14.96, -12.97, -2.15], ["Zr", -17.07, -10.75, 2.14], ["Zr", -14.93, -10.71, -0.07], ["Zr", -14.93, -12.86, 2.14], ["Zr", -17.0, -10.68, 6.42], ["Zr", -14.95, -10.64, 4.36], ["Zr", -14.96, -12.96, 6.49], ["Zr", -15.05, -10.69, 8.61], ["Zr", -15.05, -4.31, -2.16], ["Zr", -16.59, -6.8, -2.42], ["Zr", -0.07, -6.52, 2.2], ["Zr", -14.96, -6.55, -0.01], ["Zr", -14.93, -8.62, 2.16], ["Zr", -17.06, -6.5, 6.42], ["Zr", -14.95, -6.6, 4.37], ["Zr", -0.04, -19.37, 2.11], ["Zr", -14.92, -6.54, 8.53], ["Zr", -15.04, -8.67, 10.73], ["Zr", -0.03, -2.27, 2.18], ["Zr", -15.06, -2.24, -0.03], ["Zr", -14.96, -4.44, 2.15], ["Zr", -0.08, -15.14, -2.1], ["Zr", -15.01, -15.17, -4.25], ["Zr", -14.93, -17.26, -2.11], ["Zr", -15.12, -19.48, 4.34], ["Zr", -15.09, -12.97, -6.39]]}, "run_times": ["relaxations with the learned potential PET-MAD, and not DFT, 4 runs (196 to 208 atoms): 23 to 43 s each on 4 vCPUs (AMD EPYC, Intel Xeon).", "PBEsol relaxation, in VASP, 8 runs (196 to 208 atoms): 882 to 15,017 s each on 32 vCPUs (AMD EPYC, Intel Xeon).", "r²SCAN single point with optical matrix elements, in VASP, 6 runs (196 to 208 atoms): 4,201 to 8,166 s each on 32 vCPUs (AMD EPYC, Intel Xeon).", "PBEsol single point with optical matrix elements, in VASP, 6 runs (196 to 208 atoms): 3,017 to 4,816 s each on 32 vCPUs (AMD EPYC).", "LDA single point with optical matrix elements, in VASP, 6 runs (196 to 208 atoms): 4,291 to 6,263 s each on 32 vCPUs (AMD EPYC)."]}